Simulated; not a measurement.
{"material": "Hf0.5Zr0.5O2 with Sc on 6.25% of the cation sites, compensating vacancies on 1.56% of the O sites and uncompensated vacancies on 3.12% of the O sites, stress-free", "series": ["Hf0.5Zr0.5O2 with 2 Sc on cation sites, 1 anion vacancy and n uncompensated anion vacancies, in a cell of 32 formula units, stress-free: the number n changes", "Hf0.5Zr0.5O2 with 2 X on cation sites, 1 anion vacancy and 2 uncompensated anion vacancies, in a cell of 32 formula units, stress-free: the element X changes", "Fluorite oxides with 2 Sc on cation sites, 1 anion vacancy and 2 uncompensated anion vacancies, in a cell of 32 formula units, stress-free: the host changes"], "method": "Plane-wave PAW DFT in our DFT code, with static nuclei, in a neutral periodic cell of 32 formula units, Hf15Zr15Sc2O61. Structures were searched with the learned potential PET-MAD, which also proposed the steps, and relaxed on r²SCAN+rVV10's forces at the k-point (¼, ¼, ¼). Values in r²SCAN, PBEsol and LDA are each relaxed again in that functional, on its own lattice, and HSE06's are single points on the r²SCAN+rVV10 structures. Energies, gaps and charges are taken on four k-points that include Γ, after a search for lower electronic states, which also tries spin in the main method, and in the others if the gap is narrow. A gap is between the last filled and the first empty level there, a defect's included. The smooth cutoff is centred at 570 eV, or 510 eV in HSE06. The cell's edges are free and its angles held, but for the monoclinic phase's own. The polar phase's long axis is a, its polar and spacer layers alternate along b, and its polar axis is c. Space groups are those of the pure oxides. Each phase was tested for a plateau by relaxing its atoms further, towards 0.001 eV/Å, and then its cell if they moved, and any fall of over 0.5 meV per formula unit was kept. The cations are in one fixed quasi-random arrangement. Coordinations are Hoppe's effective ones, with their weighted bond lengths. PET-MAD tried each compensating vacancy or guest anion on each site in turn, separately in each stress-free phase. Uncompensated vacancies were put in one at a time, and r²SCAN+rVV10 tried each on every distinct site of each stress-free phase. The search for the tetragonal phase leans against forms in which Hf and Zr lose their eighth bond, and of two searches for a sevenfold phase, one that keeps it whole is preferred to one that half collapses. Two cells' levels are lined up by the mean electrostatic potential at their O atoms. There is no vibrational, surface or interface energy.", "known_errors": ["The checks against measurements give mean differences, for r²SCAN+rVV10 unless another method is named. Our marks were set beforehand. A value's is in brackets, and changes between compositions or stresses have to be within 50% of their size, with 80% going the right way.", "The polar phase's lattice constants, against measured ones of HfO2 with Ce, Y or Zr and of ZrO2: 0.6% off on 16 values (mark 1%). This met our marks.", "The HSE06 gap, against a film of Hf0.5Zr0.5O2: 6% too high on 1 value (mark 10%). This met our marks.", "The tetragonal phase's energy over the monoclinic's at 0 K, against the heats of that change in hot HfO2 and ZrO2: 28% too high on 2 values (mark 30%); the change is 98% off. This missed our marks.", "Whether the dopants with which one lab found a high remanent polarisation (Y, La, Sr, Ba, Nd, Sm and Er) favour polar over monoclinic HfO2, at 6.25%, more than those with a low one (Al, Ga, In, Mg, Co and Ni): 42 of 42 pairs go the right way. This met our marks. The order within either group wasn't tested.", "Which way HfO2's phases move with more Y, Sr, Ba, Mg or Ce, against experiment: 5 of 6 go the right way. This met our marks. The wrong one is Mg's.", "Other dopants weren't checked, nor the effects of vacancies or strain.", "VASP's r²SCAN+rVV10 differs by 6% on 23 energies (of 36 meV per formula unit on average).", "In undoped crystals, on 33 energies (of 47 meV per formula unit on average), the differences from the RPA are 6% for r²SCAN+rVV10, 33% for r²SCAN, 13% for PBEsol, 35% for LDA and 50% for HSE06.", "A doped cell's stress-free phases are searched twice, the second time harder. So a lower form may remain.", "Another quasi-random arrangement of the dopants changed 84 energies between phases by 24% on average, and 28 meV per formula unit at most."], "energy_over_the_polar_phase_meV_per_formula_unit": {"monoclinic (P2₁/c)": {"r²SCAN+rVV10": -25.3, "r²SCAN": -40.9, "PBEsol": -41.6, "LDA": -30.1, "HSE06": -51.4, "methods_agree_on_the_sign": "yes"}, "antipolar orthorhombic (Pbca)": {"r²SCAN+rVV10": -13.9, "r²SCAN": -9.6, "PBEsol": -11.0, "LDA": -13.3, "HSE06": -5.8, "methods_agree_on_the_sign": "yes"}, "tetragonal (P4₂/nmc)": {"r²SCAN+rVV10": 17.9, "r²SCAN": 21.3, "PBEsol": 20.2, "LDA": 8.5, "HSE06": 22.0, "methods_agree_on_the_sign": "yes"}}, "lowest_of_these": {"r²SCAN+rVV10": "monoclinic", "r²SCAN": "monoclinic", "PBEsol": "monoclinic", "LDA": "monoclinic", "HSE06": "monoclinic"}, "changes": {"from": "Hf0.5Zr0.5O2 with Sc on 6.25% of the cation sites and compensating vacancies on 1.56% of the O sites, stress-free", "the monoclinic (P2₁/c) phase's energy over the polar phase's, in meV per formula unit": {"r²SCAN+rVV10": 13.8, "r²SCAN": 14.3, "PBEsol": 13.7, "LDA": 13.2, "HSE06": 14.5, "methods_agree_on_the_sign": "yes"}, "the antipolar orthorhombic (Pbca) phase's energy over the polar phase's, in meV per formula unit": {"r²SCAN+rVV10": -0.3, "r²SCAN": 0.7, "PBEsol": 0.1, "LDA": -0.5, "HSE06": 1.9, "methods_agree_on_the_sign": "too close to tell"}, "the tetragonal (P4₂/nmc) phase's energy over the polar phase's, in meV per formula unit": {"r²SCAN+rVV10": -15.5, "r²SCAN": -16.6, "PBEsol": -11.9, "LDA": -9.0, "HSE06": -14.8, "methods_agree_on_the_sign": "yes"}, "the polar phase's gap, in eV": {"r²SCAN+rVV10": -2.41, "r²SCAN": -2.43, "PBEsol": -2.28, "LDA": -2.32, "HSE06": -2.95, "methods_agree_on_the_sign": "yes"}, "the polar phase's last filled and first empty levels, in eV": {"HSE06": [2.89, -0.06]}}, "phases": {"polar orthorhombic (Pca2₁)": {"search": "The last vacancy had 62 distinct sites, and r²SCAN+rVV10 refined 6.", "r²SCAN+rVV10": {"a_b_c_A": [5.241, 5.036, 5.059], "volume_per_cation_site_A3": 33.38, "by_element": {"Sc": {"coordination": 6.2, "bond_A": 2.134, "bader_charge_e": 2.11}, "Hf": {"coordination": 6.5, "bond_A": 2.126, "bader_charge_e": 2.66}, "Zr": {"coordination": 6.4, "bond_A": 2.137, "bader_charge_e": 2.59}, "O": {"coordination": 3.4, "bond_A": 2.132, "bader_charge_e": -1.36}}, "mean_anion_shifts_from_fluorite_A": {"tetragonal_along_a": 0.354, "polar_along_c": 0.277, "antipolar_along_c": 0.278}, "rms_shift_from_the_pure_phase_A": 0.08}, "r²SCAN": {"a_b_c_A": [5.256, 5.048, 5.074]}, "PBEsol": {"a_b_c_A": [5.232, 5.03, 5.051]}, "LDA": {"a_b_c_A": [5.187, 4.992, 5.008]}, "gap_eV": {"r²SCAN+rVV10": 1.47, "r²SCAN": 1.52, "PBEsol": 1.21, "LDA": 1.13, "HSE06": 2.07}, "lowest_sites_found": [{"what": "anion vacancy", "bonded_sites": ["Hf", "Zr", "Zr", "Zr"], "nearest_dopant_A": 4.0, "nearest_vacancy_A": 3.9}, {"what": "anion vacancy", "bonded_sites": ["Hf", "Sc", "Zr"], "nearest_dopant_A": 2.0, "nearest_vacancy_A": 3.9}, {"what": "anion vacancy", "bonded_sites": ["Hf", "Hf", "Zr", "Zr"], "nearest_dopant_A": 5.6, "nearest_vacancy_A": 4.2}]}, "monoclinic (P2₁/c)": {"search": "The last vacancy had 62 distinct sites, and r²SCAN+rVV10 refined 6.", "r²SCAN+rVV10": {"a_b_c_A": [5.26, 5.113, 5.197], "angles_deg": [90.0, 90.0, 99.1], "volume_per_cation_site_A3": 34.49, "by_element": {"Sc": {"coordination": 5.7, "bond_A": 2.113, "bader_charge_e": 2.08}, "Hf": {"coordination": 6.3, "bond_A": 2.119, "bader_charge_e": 2.61}, "Zr": {"coordination": 6.5, "bond_A": 2.136, "bader_charge_e": 2.62}, "O": {"coordination": 3.4, "bond_A": 2.128, "bader_charge_e": -1.35}}}, "r²SCAN": {"a_b_c_A": [5.297, 5.137, 5.193], "angles_deg": [90.0, 90.0, 99.4]}, "PBEsol": {"a_b_c_A": [5.265, 5.113, 5.185], "angles_deg": [90.0, 90.0, 99.5]}, "LDA": {"a_b_c_A": [5.208, 5.067, 5.152], "angles_deg": [90.0, 90.0, 99.4]}, "gap_eV": {"r²SCAN+rVV10": 1.38, "r²SCAN": 1.39, "PBEsol": 1.09, "LDA": 1.02, "HSE06": 1.98}, "last_filled_and_first_empty_levels'_shifts_from_the_polar_phase_eV": {"HSE06": [0.17, 0.08]}, "lowest_sites_found": [{"what": "anion vacancy", "bonded_sites": ["Hf", "Hf", "Hf", "Sc"], "nearest_dopant_A": 2.2, "nearest_vacancy_A": 3.6}, {"what": "anion vacancy", "bonded_sites": ["Hf", "Sc", "Zr"], "nearest_dopant_A": 2.0, "nearest_vacancy_A": 3.0}, {"what": "anion vacancy", "bonded_sites": ["Hf", "Hf", "Zr", "Zr"], "nearest_dopant_A": 3.9, "nearest_vacancy_A": 3.0}]}, "antipolar orthorhombic (Pbca)": {"search": "The last vacancy had 62 distinct sites, and r²SCAN+rVV10 refined 6.", "r²SCAN+rVV10": {"a_b_c_A": [5.23, 5.019, 5.052], "volume_per_cation_site_A3": 33.15, "by_element": {"Sc": {"coordination": 5.9, "bond_A": 2.132, "bader_charge_e": 2.08}, "Hf": {"coordination": 6.7, "bond_A": 2.129, "bader_charge_e": 2.67}, "Zr": {"coordination": 6.4, "bond_A": 2.14, "bader_charge_e": 2.58}, "O": {"coordination": 3.4, "bond_A": 2.133, "bader_charge_e": -1.36}}}, "r²SCAN": {"a_b_c_A": [5.24, 5.033, 5.068]}, "PBEsol": {"a_b_c_A": [5.222, 5.013, 5.045]}, "LDA": {"a_b_c_A": [5.183, 4.973, 5.0]}, "gap_eV": {"r²SCAN+rVV10": 0.99, "r²SCAN": 1.02, "PBEsol": 0.8, "LDA": 0.77, "HSE06": 1.43}, "last_filled_and_first_empty_levels'_shifts_from_the_polar_phase_eV": {"HSE06": [0.26, -0.38]}, "lowest_sites_found": [{"what": "anion vacancy", "bonded_sites": ["Hf", "Sc", "Zr", "Zr"], "nearest_dopant_A": 2.2, "nearest_vacancy_A": 3.7}, {"what": "anion vacancy", "bonded_sites": ["Hf", "Zr", "Zr", "Zr"], "nearest_dopant_A": 4.1, "nearest_vacancy_A": 2.5}, {"what": "anion vacancy", "bonded_sites": ["Hf", "Sc", "Zr"], "nearest_dopant_A": 2.0, "nearest_vacancy_A": 2.5}]}, "tetragonal (P4₂/nmc)": {"search": "The last vacancy had 62 distinct sites, and r²SCAN+rVV10 refined 6.", "r²SCAN+rVV10": {"a_b_c_A": [5.155, 5.066, 5.065], "volume_per_cation_site_A3": 33.07, "by_element": {"Sc": {"coordination": 6.3, "bond_A": 2.152, "bader_charge_e": 2.12}, "Hf": {"coordination": 6.6, "bond_A": 2.13, "bader_charge_e": 2.73}, "Zr": {"coordination": 6.3, "bond_A": 2.155, "bader_charge_e": 2.54}, "O": {"coordination": 3.4, "bond_A": 2.143, "bader_charge_e": -1.36}}, "rms_shift_from_the_pure_phase_A": 0.2, "share_of_Hf_and_Zr_with_eight_bonds_of_those_that_vacancies_allow": 0.75}, "r²SCAN": {"a_b_c_A": [5.186, 5.077, 5.081]}, "PBEsol": {"a_b_c_A": [5.141, 5.06, 5.058]}, "LDA": {"a_b_c_A": [5.081, 5.016, 5.014]}, "gap_eV": {"r²SCAN+rVV10": 1.19, "r²SCAN": 1.27, "PBEsol": 0.9, "LDA": 0.82, "HSE06": 1.78}, "last_filled_and_first_empty_levels'_shifts_from_the_polar_phase_eV": {"HSE06": [0.71, 0.41]}, "lowest_sites_found": [{"what": "anion vacancy", "bonded_sites": ["Hf", "Zr", "Zr", "Zr"], "nearest_dopant_A": 4.1, "nearest_vacancy_A": 2.6}, {"what": "anion vacancy", "bonded_sites": ["Zr", "Zr", "Zr", "Zr"], "nearest_dopant_A": 4.1, "nearest_vacancy_A": 2.6}, {"what": "anion vacancy", "bonded_sites": ["Hf", "Hf", "Sc", "Zr"], "nearest_dopant_A": 2.1, "nearest_vacancy_A": 3.3}]}, "non-polar orthorhombic (Pbcn)": {"search": "The last vacancy had 62 distinct sites, and r²SCAN+rVV10 refined 6.", "not_found": "In r²SCAN+rVV10 it relaxed to a structure nearer to the polar phase. It ended 0.07 Å rms from the pure polar phase, with 0 atoms over 0.7 Å from its sites, and 5% of the way to the antipolar phase. That end lies at +3.3 meV per formula unit from the polar phase."}}, "r²SCAN+rVV10_structure_of_the_polar_phase": {"cell_A": [[10.482, 0.0, 0.0], [0.0, 10.072, 0.0], [0.0, 0.0, 10.118]], "fractional_positions": {"Sc": "0.0160 0.0064 0.0027; 0.2238 0.5275 0.2590", "Hf": "0.0170 0.0100 0.4994; 0.9828 0.2393 0.7505; 0.0160 0.5093 0.5014; 0.9823 0.7427 0.2485; 0.2639 0.2439 0.4997; 0.2659 0.7428 0.5012; 0.5031 0.2314 0.2641; 0.4841 0.2436 0.7493; 0.5132 0.5071 0.9983; 0.5129 0.5100 0.4971; 0.4810 0.7366 0.2487; 0.7323 0.0096 0.7500; 0.7678 0.2401 0.9998; 0.7699 0.2434 0.5019; 0.7678 0.7408 0.9984", "Zr": "0.9872 0.2429 0.2454; 0.0183 0.5080 0.0007; 0.9833 0.7448 0.7523; 0.2317 0.0094 0.2486; 0.2339 0.0092 0.7499; 0.2605 0.2327 0.9823; 0.2334 0.5085 0.7478; 0.2631 0.7416 0.9985; 0.5177 0.0046 0.0077; 0.5141 0.0056 0.5000; 0.4848 0.7414 0.7487; 0.7402 0.0063 0.2515; 0.7322 0.5084 0.2470; 0.7339 0.5090 0.7499; 0.7661 0.7431 0.4998", "O": "0.1382 0.1465 0.1250; 0.1172 0.1468 0.3753; 0.1322 0.1470 0.6232; 0.1150 0.1442 0.8711; 0.0830 0.4059 0.1762; 0.1819 0.4108 0.4327; 0.0637 0.4101 0.6804; 0.1840 0.4103 0.9273; 0.1271 0.6534 0.1258; 0.1144 0.6495 0.3773; 0.1336 0.6451 0.6247; 0.1168 0.6438 0.8749; 0.0657 0.9129 0.1889; 0.1861 0.9140 0.4336; 0.0646 0.9123 0.6781; 0.1865 0.9120 0.9302; 0.3857 0.1342 0.1215; 0.3720 0.1076 0.3743; 0.3837 0.1056 0.6331; 0.4279 0.3424 0.4194; 0.3169 0.3407 0.6757; 0.4272 0.3376 0.9279; 0.3789 0.6004 0.1251; 0.3663 0.6084 0.3762; 0.3835 0.6053 0.6233; 0.3675 0.6059 0.8745; 0.3211 0.8449 0.1764; 0.4342 0.8374 0.4291; 0.3161 0.8387 0.6790; 0.4324 0.8452 0.9268; 0.6404 0.1451 0.1340; 0.6337 0.1462 0.6200; 0.6070 0.1410 0.8767; 0.5565 0.4052 0.1761; 0.6736 0.3980 0.4198; 0.5643 0.4098 0.6750; 0.6787 0.4059 0.9281; 0.6292 0.6427 0.1234; 0.6153 0.6429 0.3743; 0.6327 0.6423 0.6225; 0.6166 0.6442 0.8754; 0.5654 0.9100 0.1854; 0.6844 0.9164 0.4341; 0.5673 0.9102 0.6823; 0.6840 0.9108 0.9328; 0.8856 0.1074 0.1241; 0.8642 0.1103 0.3759; 0.8837 0.1046 0.6244; 0.8597 0.1103 0.8715; 0.8197 0.3440 0.1752; 0.9317 0.3441 0.4280; 0.8160 0.3406 0.6781; 0.9327 0.3399 0.9295; 0.8820 0.6038 0.1250; 0.8649 0.6051 0.3750; 0.8834 0.6074 0.6247; 0.8654 0.6040 0.8753; 0.8133 0.8342 0.1810; 0.9322 0.8434 0.4289; 0.8142 0.8410 0.6819; 0.9323 0.8379 0.9322"}}, "run_times": ["one phase's search with PET-MAD, and its r²SCAN+rVV10 relaxations in our DFT code, 5 runs (95 atoms): 687 to 1,662 s each on 4 vCPUs (AMD EPYC).", "one phase's search with PET-MAD, and its r²SCAN+rVV10 relaxations in our DFT code, 5 runs (95 atoms): 828 to 2,273 s each on 8 vCPUs (AMD EPYC).", "r²SCAN+rVV10 single points in our DFT code with a vacancy on each distinct site, and relaxations with steps from PET-MAD, 10 runs (93 to 94 atoms): 1,269 to 3,804 s each on 8 vCPUs (AMD EPYC).", "tighter r²SCAN+rVV10 relaxations of the phases in our DFT code, 4 runs (93 atoms): 109 to 201 s each on 8 vCPUs (Intel Xeon).", "r²SCAN+rVV10 single points in our DFT code, with a search for lower electronic states and Bader charges (93 atoms): 2,049 s on 16 vCPUs (AMD EPYC).", "the phases, bands and saddle relaxed again in r²SCAN, in our DFT code, with steps from PET-MAD (93 atoms): 7,782 s on 8 vCPUs (AMD EPYC).", "tighter r²SCAN relaxations of the phases in our DFT code (93 atoms): 417 s on 8 vCPUs (AMD EPYC).", "r²SCAN single points in our DFT code, with a search for lower electronic states (93 atoms): 948 s on 16 vCPUs (Intel Xeon).", "the phases, bands and saddle relaxed again in PBEsol, in our DFT code, with steps from PET-MAD (93 atoms): 3,605 s on 8 vCPUs (AMD EPYC).", "tighter PBEsol relaxations of the phases in our DFT code (93 atoms): 308 s on 8 vCPUs (Intel Xeon).", "PBEsol single points in our DFT code, with a search for lower electronic states (93 atoms): 94 s on 16 vCPUs (AMD EPYC).", "the phases, bands and saddle relaxed again in LDA, in our DFT code, with steps from PET-MAD (93 atoms): 5,585 s on 8 vCPUs (AMD EPYC).", "tighter LDA relaxations of the phases in our DFT code (93 atoms): 275 s on 8 vCPUs (Intel Xeon).", "LDA single points in our DFT code, with a search for lower electronic states (93 atoms): 106 s on 16 vCPUs (AMD EPYC).", "HSE06 single points in our DFT code, with a search for lower electronic states (93 atoms): 306 s on one H200."]}